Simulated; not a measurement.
{"formula": "Hg0.486Zn0.514Se", "space_group": "F-43m", "property": "random alloy", "of": {"alloy": "Hg1-xZnxSe", "x": 0.514}, "method": {"name": "r²SCAN+rVV10 on a special quasirandom cell of 70 atoms, at 0 K and without the entropy of mixing; the gap is HSE06's without spin–orbit coupling, self-consistent on one k-point, plus what a dense mesh adds in the end members, and with degenerate band edges averaged", "program": "The DFT code, and icet 4.0 for the arrangement", "known_error": "In our tests on 14 alloys of tetrahedral semiconductors, the gap (with spin–orbit coupling, where that was calculated) was on average 0.2 eV narrower than the measured one (mostly at low temperature); outside the nitrides the bowing was on average 0.1 eV off, and usually too small; and six alloys' interaction parameters lay on average 0.03 eV from those fitted to phase diagrams, usually above."}, "notes": ["HgSe's gap counts as negative, since its bands are inverted.", "The distances are means over each shared site's 4 nearest atoms.", "The formation energy is relative to solid Hg, hcp Zn and trigonal Se."], "structure": {"cell": {"a": 5.875}, "sites": [[{"Hg": 0.486, "Zn": 0.514}, "4a", 0, 0, 0], ["Se", "4c", 0.25, 0.25, 0.25]], "relaxed_in": "r²SCAN+rVV10", "starting_structure": "one between the relaxed HgSe and ZnSe, both begun in the structure of HgSe, which is a measured one from the Crystallography Open Database"}, "values": {"band_gap_eV": 1.0, "band_gap_with_spin_orbit_eV": 0.9, "gap_type": "direct", "valence_top_at": "Γ", "conduction_bottom_at": "Γ", "bowing_at_this_x_eV": 0.68, "end_members_gaps_in_this_structure_eV": {"HgSe": -0.22, "ZnSe": 2.48}, "mixing_energy_meV_per_atom": 12.5, "interaction_parameter_eV_per_shared_site": 0.1, "formation_energy_eV_per_atom": -0.525, "density_g_per_cm3": 6.88, "volume_Å3_per_atom": 25.35, "volume_above_vegards_law_percent": -0.5, "mean_nearest_neighbour_distances_Å": {"Hg–Se": 2.65, "Zn–Se": 2.46}}, "ground_state": {"method": "r²SCAN+rVV10", "program": "dft", "energy_above_hull_meV_per_atom": 24}, "notes_on_the_results": {"notes": ["The gap with spin–orbit coupling is HSE06's, less the 0.10 eV that the coupling takes from r²SCAN+rVV10's gap in this cell.", "Among measured and predicted phases the hull is of ZnSe (F-43m) and HgSe (P3_221), and lies 12 meV per atom below the end members in this structure, from which the mixing energy is taken.", "The structure is the supercell's average, in HgSe's symmetry, and the atoms lie up to 0.34 Å from its sites. A learned potential took the relaxation's first steps, and DFT finished it.", "The HgSe on the hull lies 24 meV per atom below its usual form, which is in space group F-43m (COD 9000047)."]}, "run_times": {"this_property": ["The learned potential PET-MAD, first guess at the structure, which DFT may not use, 2 runs (2 atoms): 10 to 12 s each on 4 vCPUs.", "r²SCAN+rVV10 single point, 4 runs (2 atoms): from 5 s (6×6×6 k-mesh, spin-polarised) to 7 s (1,024 k-points, spin-polarised, light settings) on 4 vCPUs (AMD EPYC), summing to 22 s.", "r²SCAN+rVV10 relaxation, 2 runs (2 atoms): 11 s (12×12×12 k-mesh, 5 steps) and 12 s (15×15×15 k-mesh, 3 steps) on 4 vCPUs (AMD EPYC).", "r²SCAN+rVV10 single point with band energies, 3 runs (2 atoms, 9×9×9 k-mesh): from 5 s (bands at 2 k-points) to 9 s (bands at 413 k-points) on 4 vCPUs (AMD EPYC), summing to 21 s.", "r²SCAN+rVV10 single point with density of states (2 atoms, 13×13×13 k-mesh): 7 s on 4 vCPUs (AMD EPYC).", "r²SCAN+rVV10+SOC single point with density of states (2 atoms, 13×13×13 k-mesh): 27 s on 4 vCPUs (AMD EPYC).", "r²SCAN+rVV10+SOC single point with band energies (2 atoms, 13×13×13 k-mesh, bands at 7 k-points): 14 s on 4 vCPUs (AMD EPYC).", "r²SCAN+rVV10 single point, 4 runs (2 atoms): from 7 s (6×6×6 k-mesh, spin-polarised) to 13 s (280 k-points) on 4 vCPUs (Intel Xeon), summing to 36 s.", "r²SCAN+rVV10 relaxation (2 atoms, 6×6×6 k-mesh, 5 steps): 8 s on 4 vCPUs (Intel Xeon).", "r²SCAN+rVV10 relaxation (70 atoms, 2×2×2 k-mesh, 4 steps): 2.0 min on 16 vCPUs (Intel Xeon).", "r²SCAN+rVV10 single point with band energies, 4 runs (2 atoms): from 3 s (6×6×6 k-mesh, bands at 68 k-points) to 4 s (6×6×6 k-mesh, bands at 2 k-points) on 4 vCPUs, summing to 13 s.", "r²SCAN+rVV10 single point with band energies (70 atoms, 1 k-point, bands at 1 k-point): 28 s on 16 vCPUs (Intel Xeon).", "The learned potential PET-MAD, relaxations of the shaken end members, with the choice of their supercell (70 atoms): 52 s on 4 vCPUs (AMD EPYC).", "HSE06 single point with band energies, 4 runs (2 atoms, bands at 1 k-point): from 5 s to 10 s (both of those: 6×6×6 k-mesh) on 16 vCPUs (Intel Xeon), summing to 27 s.", "icet and the learned potential PET-MAD, search for a special quasirandom structure, and its relaxation to start DFT from (70 atoms): 54 s on 4 vCPUs (AMD EPYC).", "r²SCAN+rVV10+SOC single point with band energies, 2 runs (2 atoms, 35 k-points, bands at 1 k-point): 4 to 10 s each on 4 vCPUs.", "r²SCAN+rVV10+SOC single point with band energies (70 atoms, 1 k-point, bands at 1 k-point): 72 s on 16 vCPUs (Intel Xeon).", "HSE06 single point with unfolded bands (70 atoms, 1 k-point, bands at 1 k-point): 23 min on 16 vCPUs (Intel Xeon).", "Together these used 7.5 vCPU-hours.", "Of these, the runs added for a random alloy's supercell (methods run: a learned potential, r²SCAN+rVV10, HSE06, r²SCAN+rVV10+SOC) used 7.4 vCPU-hours.", "A calculation may also rest on runs that weren't added for it.", "Its runs, timed or not, include those on its pure end members."]}}